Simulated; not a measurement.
{"material": "amorphous Ho₀.₉Zr₀.₁O₁.₅₅ on 4H-SiC", "family": "amorphous insulators on GaN and silicon carbide", "design": {"channel": "4H-SiC", "host": "Ho", "guest": "Zr", "share": 0.1, "nitrogen": 0}, "what": "one periodic stack of partly crystallised Ho₀.₉Zr₀.₁O₁.₅₅ and 4H-SiC(0001), with two interfaces", "formula": "Ho32Zr4C120H24O68Si120", "method": "Quenched from the melt with the learned potential PET-MAD, and partly relaxed in r²SCAN (our DFT code) with the channel's inner planes held. The barriers use this stack's line-up, HSE06 edges for the channel, and dielectric-dependent PBE0 edges for the vibrating glass. The channel is two mirrored halves, whose backs are capped with hydrogen and face each other across a gap.", "check_against_measurements": {"summary": "Barriers for holes were compared with 18 photoemission values from three groups, mostly of simple oxides on GaN. A change of insulator within one group's values was 0.63 eV off, against 1.03 eV for predicting no change, but among the metal oxides alone it was hardly better than predicting no change. Barriers for electrons failed the same check (1.6 eV off, no better than no change), and oxynitrides, the interface's own dipole and the other properties are unchecked.", "properties": {"barrier for holes": {"bar": "missed, with an error in a change of 0.63 eV, where 0.5 was allowed and predicting no change gives 1.03", "least_change_taken_as_resolved": "0.65 eV"}}, "failed": {"barrier for electrons": "an error in a change of 1.63 eV, against a bar of 0.50 and 1.60 for predicting no change"}}, "known_limit": "Against 12 measured cases on GaN and SiC, ten of this method's conduction edges were within about 0.8 eV, as often high as low. MgO's was about 3 eV too low, and that of an oxide of Al and Ti 1.5 eV too high. So a change in the barrier for electrons between insulators was no better than predicting none. Where our DFT code holds a lanthanide's 4f shell in the core, it uses pslibrary's PAW files with an added f projector. That projector was set by agreement with VASP, so a repeat in VASP isn't wholly independent.", "caveats": ["The learned potential treated Ho as Y. DFT has Ho with its 4f shell in the core, so the edges leave out any 4f levels.", "By our own rule, a cell is partly crystallised if its cations' strongest Bragg peak is over half a perfect crystal's. Glassy ones have 0.15 to 0.4 of it, and some lie between.", "The hybrid's gaps of these glasses can miss those of real films by about 2 eV either way. Silica's is 9.9 eV against a measured 8.9 (Afanas'ev and Stesmans, 2000), and MgO's barriers on GaN are 2.3 eV for holes and 0.1 for electrons, against a measured 1.2 and 2.8 (Supardan and colleagues, 2019)."], "quench_ps": 13.8, "partly_crystallised": true, "strongest_bragg_peak_of_the_cations": 0.626, "barriers_ev": {"electrons": -0.169, "holes": 2.753}, "r2scan_gap_at_one_k_point_ev": 2.246, "largest_force_left_ev_angstrom": 0.058, "structure_from_learned_potential": {"lattice_angstrom": [[9.228, 5.328, 0.0], [-9.228, 5.328, 0.0], [0.0, 0.0, 45.162]], "sites_fractional": [["Si", 0.0014, 0.5023, 0.6052], ["Si", 0.1713, 0.8314, 0.6072], ["Si", 0.002, 0.0057, 0.6085], ["Si", 0.1645, 0.3352, 0.6065], ["Si", 0.3384, 0.6686, 0.6064], ["Si", 0.3308, 0.1705, 0.6064], ["Si", 0.5076, 0.5056, 0.6068], ["Si", 0.6689, 0.835, 0.6084], ["Si", 0.5014, 0.0011, 0.6071], ["Si", 0.6624, 0.3331, 0.6057], ["Si", 0.841, 0.6701, 0.6071], ["Si", 0.8318, 0.1676, 0.6075], ["C", 0.1698, 0.6668, 0.592], ["C", 0.3353, 0.0029, 0.5937], ["C", 0.1652, 0.1693, 0.5927], ["C", 0.3358, 0.4998, 0.5932], ["C", 0.5043, 0.8365, 0.5931], ["C", 0.4985, 0.3354, 0.5923], ["C", 0.6727, 0.6719, 0.5934], ["C", 0.8337, 0.0017, 0.5941], ["C", 0.6668, 0.1674, 0.593], ["C", 0.8327, 0.5002, 0.5926], ["C", 0.0056, 0.8388, 0.5938], ["C", 0.9979, 0.3328, 0.5927], ["Si", 0.1672, 0.6669, 0.5508], ["Si", 0.3336, 0.0004, 0.5514], ["Si", 0.1662, 0.1669, 0.5511], ["Si", 0.3336, 0.4995, 0.5513], ["Si", 0.501, 0.834, 0.5513], ["Si", 0.4994, 0.3338, 0.5508], ["Si", 0.6678, 0.668, 0.5514], ["Si", 0.8332, 1.0, 0.5517], ["Si", 0.6667, 0.1665, 0.5511], ["Si", 0.833, 0.5002, 0.551], ["Si", 0.001, 0.8346, 0.5517], ["Si", 0.9994, 0.3328, 0.551], ["C", 0.1667, 0.5, 0.5372], ["C", 0.3333, 0.8333, 0.5372], ["C", 0.1667, 1.0, 0.5372], ["C", 0.3333, 0.3333, 0.5372], ["C", 0.5, 0.6667, 0.5372], ["C", 0.5, 0.1667, 0.5372], ["C", 0.6667, 0.5, 0.5372], ["C", 0.8333, 0.8333, 0.5372], ["C", 0.6667, 1.0, 0.5372], ["C", 0.8333, 0.3333, 0.5372], ["C", 0.0, 0.6667, 0.5372], ["C", 0.0, 0.1667, 0.5372], ["Si", 0.1667, 0.5, 0.4953], ["Si", 0.3333, 0.8333, 0.4953], ["Si", 0.1667, 1.0, 0.4953], ["Si", 0.3333, 0.3333, 0.4953], ["Si", 0.5, 0.6667, 0.4953], ["Si", 0.5, 0.1667, 0.4953], ["Si", 0.6667, 0.5, 0.4953], ["Si", 0.8333, 0.8333, 0.4953], ["Si", 0.6667, 1.0, 0.4953], ["Si", 0.8333, 0.3333, 0.4953], ["Si", 0.0, 0.6667, 0.4953], ["Si", 0.0, 0.1667, 0.4953], ["C", 0.1667, 0.6667, 0.4813], ["C", 0.3333, 0.0, 0.4813], ["C", 0.1667, 0.1667, 0.4813], ["C", 0.3333, 0.5, 0.4813], ["C", 0.5, 0.8333, 0.4813], ["C", 0.5, 0.3333, 0.4813], ["C", 0.6667, 0.6667, 0.4813], ["C", 0.8333, 0.0, 0.4813], ["C", 0.6667, 0.1667, 0.4813], ["C", 0.8333, 0.5, 0.4813], ["C", 0.0, 0.8333, 0.4813], ["C", 0.0, 0.3333, 0.4813], ["Si", 0.1667, 0.6667, 0.4395], ["Si", 0.3333, 0.0, 0.4395], ["Si", 0.1667, 0.1667, 0.4395], ["Si", 0.3333, 0.5, 0.4395], ["Si", 0.5, 0.8333, 0.4395], ["Si", 0.5, 0.3333, 0.4395], ["Si", 0.6667, 0.6667, 0.4395], ["Si", 0.8333, 0.0, 0.4395], ["Si", 0.6667, 0.1667, 0.4395], ["Si", 0.8333, 0.5, 0.4395], ["Si", 0.0, 0.8333, 0.4395], ["Si", 0.0, 0.3333, 0.4395], ["C", 1.0, 0.5, 0.4257], ["C", 0.1667, 0.8333, 0.4257], ["C", 0.0, 0.0, 0.4257], ["C", 0.1667, 0.3333, 0.4257], ["C", 0.3333, 0.6667, 0.4257], ["C", 0.3333, 0.1667, 0.4257], ["C", 0.5, 0.5, 0.4257], ["C", 0.6667, 0.8333, 0.4257], ["C", 0.5, 1.0, 0.4257], ["C", 0.6667, 0.3333, 0.4257], ["C", 0.8333, 0.6667, 0.4257], ["C", 0.8333, 0.1667, 0.4257], ["Si", 1.0, 0.5, 0.3838], ["Si", 0.1667, 0.8333, 0.3838], ["Si", 0.0, 0.0, 0.3838], ["Si", 0.1667, 0.3333, 0.3838], ["Si", 0.3333, 0.6667, 0.3838], ["Si", 0.3333, 0.1667, 0.3838], ["Si", 0.5, 0.5, 0.3838], ["Si", 0.6667, 0.8333, 0.3838], ["Si", 0.5, 1.0, 0.3838], ["Si", 0.6667, 0.3333, 0.3838], ["Si", 0.8333, 0.6667, 0.3838], ["Si", 0.8333, 0.1667, 0.3838], ["C", 0.1667, 0.6667, 0.3698], ["C", 0.3333, 0.0, 0.3698], ["C", 0.1667, 0.1667, 0.3698], ["C", 0.3333, 0.5, 0.3698], ["C", 0.5, 0.8333, 0.3698], ["C", 0.5, 0.3333, 0.3698], ["C", 0.6667, 0.6667, 0.3698], ["C", 0.8333, 0.0, 0.3698], ["C", 0.6667, 0.1667, 0.3698], ["C", 0.8333, 0.5, 0.3698], ["C", 0.0, 0.8333, 0.3698], ["C", 0.0, 0.3333, 0.3698], ["H", 0.1667, 0.6667, 0.3461], ["H", 0.3333, 0.0, 0.3461], ["H", 0.1667, 0.1667, 0.3461], ["H", 0.3333, 0.5, 0.3461], ["H", 0.5, 0.8333, 0.3461], ["H", 0.5, 0.3333, 0.3461], ["H", 0.6667, 0.6667, 0.3461], ["H", 0.8333, 0.0, 0.3461], ["H", 0.6667, 0.1667, 0.3461], ["H", 0.8333, 0.5, 0.3461], ["H", 0.0, 0.8333, 0.3461], ["H", 0.0, 0.3333, 0.3461], ["Si", 0.9999, 0.5043, 0.0003], ["Si", 0.1676, 0.8344, 0.0011], ["Si", 0.0014, 0.0057, 0.0003], ["Si", 0.1642, 0.3358, 0.9993], ["Si", 0.3335, 0.6655, 0.9994], ["Si", 0.3297, 0.1697, 0.0001], ["Si", 0.4969, 0.4972, 0.0003], ["Si", 0.6661, 0.8332, 0.9988], ["Si", 0.5012, 0.9973, 0.9992], ["Si", 0.661, 0.3307, 0.0001], ["Si", 0.8357, 0.6702, 0.0006], ["Si", 0.8344, 0.1734, 0.9993], ["C", 0.1675, 0.6681, 0.0142], ["C", 0.3349, 0.0023, 0.0131], ["C", 0.1649, 0.1697, 0.0143], ["C", 0.3324, 0.4998, 0.014], ["C", 0.5005, 0.832, 0.0135], ["C", 0.4978, 0.333, 0.0145], ["C", 0.6665, 0.6668, 0.0131], ["C", 0.8323, 0.0028, 0.0127], ["C", 0.6658, 0.1666, 0.0137], ["C", 0.8304, 0.5003, 0.0134], ["C", 0.0008, 0.8369, 0.0142], ["C", 0.9992, 0.3371, 0.0138], ["Si", 0.1671, 0.6667, 0.0558], ["Si", 0.334, 0.0006, 0.0554], ["Si", 0.1664, 0.1673, 0.0558], ["Si", 0.333, 0.4999, 0.0556], ["Si", 0.5002, 0.8331, 0.0554], ["Si", 0.4995, 0.3331, 0.0559], ["Si", 0.6664, 0.6668, 0.0555], ["Si", 0.8329, 0.0007, 0.0553], ["Si", 0.6665, 0.1665, 0.0555], ["Si", 0.8326, 0.4999, 0.0556], ["Si", 0.0002, 0.8341, 0.056], ["Si", 0.9999, 0.3339, 0.0556], ["C", 0.1667, 0.5, 0.0696], ["C", 0.3333, 0.8333, 0.0696], ["C", 0.1667, 1.0, 0.0696], ["C", 0.3333, 0.3333, 0.0696], ["C", 0.5, 0.6667, 0.0696], ["C", 0.5, 0.1667, 0.0696], ["C", 0.6667, 0.5, 0.0696], ["C", 0.8333, 0.8333, 0.0696], ["C", 0.6667, 1.0, 0.0696], ["C", 0.8333, 0.3333, 0.0696], ["C", 0.0, 0.6667, 0.0696], ["C", 0.0, 0.1667, 0.0696], ["Si", 0.1667, 0.5, 0.1115], ["Si", 0.3333, 0.8333, 0.1115], ["Si", 0.1667, 1.0, 0.1115], ["Si", 0.3333, 0.3333, 0.1115], ["Si", 0.5, 0.6667, 0.1115], ["Si", 0.5, 0.1667, 0.1115], ["Si", 0.6667, 0.5, 0.1115], ["Si", 0.8333, 0.8333, 0.1115], ["Si", 0.6667, 1.0, 0.1115], ["Si", 0.8333, 0.3333, 0.1115], ["Si", 0.0, 0.6667, 0.1115], ["Si", 0.0, 0.1667, 0.1115], ["C", 0.1667, 0.6667, 0.1255], ["C", 0.3333, 0.0, 0.1255], ["C", 0.1667, 0.1667, 0.1255], ["C", 0.3333, 0.5, 0.1255], ["C", 0.5, 0.8333, 0.1255], ["C", 0.5, 0.3333, 0.1255], ["C", 0.6667, 0.6667, 0.1255], ["C", 0.8333, 0.0, 0.1255], ["C", 0.6667, 0.1667, 0.1255], ["C", 0.8333, 0.5, 0.1255], ["C", 0.0, 0.8333, 0.1255], ["C", 0.0, 0.3333, 0.1255], ["Si", 0.1667, 0.6667, 0.1673], ["Si", 0.3333, 0.0, 0.1673], ["Si", 0.1667, 0.1667, 0.1673], ["Si", 0.3333, 0.5, 0.1673], ["Si", 0.5, 0.8333, 0.1673], ["Si", 0.5, 0.3333, 0.1673], ["Si", 0.6667, 0.6667, 0.1673], ["Si", 0.8333, 0.0, 0.1673], ["Si", 0.6667, 0.1667, 0.1673], ["Si", 0.8333, 0.5, 0.1673], ["Si", 0.0, 0.8333, 0.1673], ["Si", 0.0, 0.3333, 0.1673], ["C", 1.0, 0.5, 0.1811], ["C", 0.1667, 0.8333, 0.1811], ["C", 0.0, 0.0, 0.1811], ["C", 0.1667, 0.3333, 0.1811], ["C", 0.3333, 0.6667, 0.1811], ["C", 0.3333, 0.1667, 0.1811], ["C", 0.5, 0.5, 0.1811], ["C", 0.6667, 0.8333, 0.1811], ["C", 0.5, 1.0, 0.1811], ["C", 0.6667, 0.3333, 0.1811], ["C", 0.8333, 0.6667, 0.1811], ["C", 0.8333, 0.1667, 0.1811], ["Si", 1.0, 0.5, 0.223], ["Si", 0.1667, 0.8333, 0.223], ["Si", 0.0, 0.0, 0.223], ["Si", 0.1667, 0.3333, 0.223], ["Si", 0.3333, 0.6667, 0.223], ["Si", 0.3333, 0.1667, 0.223], ["Si", 0.5, 0.5, 0.223], ["Si", 0.6667, 0.8333, 0.223], ["Si", 0.5, 1.0, 0.223], ["Si", 0.6667, 0.3333, 0.223], ["Si", 0.8333, 0.6667, 0.223], ["Si", 0.8333, 0.1667, 0.223], ["C", 0.1667, 0.6667, 0.237], ["C", 0.3333, 0.0, 0.237], ["C", 0.1667, 0.1667, 0.237], ["C", 0.3333, 0.5, 0.237], ["C", 0.5, 0.8333, 0.237], ["C", 0.5, 0.3333, 0.237], ["C", 0.6667, 0.6667, 0.237], ["C", 0.8333, 0.0, 0.237], ["C", 0.6667, 0.1667, 0.237], ["C", 0.8333, 0.5, 0.237], ["C", 0.0, 0.8333, 0.237], ["C", 0.0, 0.3333, 0.237], ["H", 0.1667, 0.6667, 0.2607], ["H", 0.3333, 0.0, 0.2607], ["H", 0.1667, 0.1667, 0.2607], ["H", 0.3333, 0.5, 0.2607], ["H", 0.5, 0.8333, 0.2607], ["H", 0.5, 0.3333, 0.2607], ["H", 0.6667, 0.6667, 0.2607], ["H", 0.8333, 0.0, 0.2607], ["H", 0.6667, 0.1667, 0.2607], ["H", 0.8333, 0.5, 0.2607], ["H", 0.0, 0.8333, 0.2607], ["H", 0.0, 0.3333, 0.2607], ["Ho", 0.7172, 0.6674, 0.6765], ["O", 0.2273, 0.6388, 0.7519], ["Ho", 0.1735, 0.8459, 0.8607], ["O", 0.1577, 0.8283, 0.9646], ["O", 0.712, 0.4925, 0.8081], ["Ho", 0.0153, 0.3299, 0.8683], ["Ho", 0.628, 0.8872, 0.8042], ["O", 0.327, 0.6598, 0.9636], ["O", 0.426, 0.8712, 0.7823], ["O", 0.1784, 0.8534, 0.8105], ["Ho", 0.345, 0.3876, 0.6716], ["Ho", 0.4206, 0.6224, 0.8633], ["O", 0.3196, 0.2217, 0.813], ["O", 0.8376, 0.187, 0.9626], ["Ho", 0.1744, 0.6561, 0.934], ["Ho", 0.1845, 0.6109, 0.6727], ["O", 0.5037, 0.4446, 0.8542], ["O", 0.0015, 0.2772, 0.8181], ["O", 0.289, 0.0258, 0.7043], ["O", 0.1522, 0.3339, 0.6432], ["O", 0.3661, 0.2234, 0.9049], ["Ho", 0.8331, 0.3386, 0.8042], ["Ho", 0.751, 0.0176, 0.9318], ["Ho", 0.4245, 0.6232, 0.7376], ["O", 0.8177, 0.0483, 0.7014], ["O", 0.5102, 0.0049, 0.644], ["Ho", 0.0671, 0.1166, 0.8058], ["O", 0.007, 0.0077, 0.9634], ["O", 0.8589, 0.1082, 0.8835], ["O", 0.9964, 0.5153, 0.964], ["Ho", 0.7378, 0.5004, 0.8622], ["O", 0.5015, 0.8837, 0.711], ["Ho", 0.8648, 0.9136, 0.864], ["Ho", 0.6549, 0.6393, 0.9328], ["O", 0.6423, 0.6739, 0.7247], ["O", 0.0036, 0.3765, 0.6944], ["O", 0.6489, 0.3194, 0.9637], ["O", 0.7333, 0.9738, 0.7623], ["O", 0.6705, 0.8391, 0.646], ["Zr", 0.6392, 0.9741, 0.6748], ["O", 0.4296, 0.4268, 0.7576], ["O", 0.4452, 0.1133, 0.7555], ["O", 0.8019, 0.3355, 0.8549], ["Ho", 0.3173, 0.8744, 0.7342], ["O", 0.3239, 0.1786, 0.6427], ["O", 0.6713, 0.8305, 0.9622], ["O", 0.1811, 0.8194, 0.6429], ["Zr", 0.0055, 0.8534, 0.9389], ["O", 0.7992, 0.5244, 0.7023], ["Ho", 0.6565, 0.4776, 0.7389], ["O", 0.6382, 0.1061, 0.8134], ["O", 0.8577, 0.6728, 0.6429], ["O", 0.2515, 0.6824, 0.8534], ["Zr", 0.3173, 0.2283, 0.8629], ["Ho", 0.4868, 0.4521, 0.8051], ["O", 0.0346, 0.4671, 0.9059], ["Ho", 0.6683, 0.1135, 0.7407], ["O", 0.8259, 0.1646, 0.6448], ["Ho", 0.9903, 0.5593, 0.7396], ["O", 0.737, 0.5053, 0.9096], ["O", 0.6583, 0.1693, 0.6936], ["O", 0.9174, 0.7231, 0.8537], ["O", 0.6542, 0.1497, 0.9113], ["O", 0.8785, 0.6875, 0.756], ["O", 0.447, 0.6366, 0.8098], ["Ho", 0.8228, 0.3844, 0.672], ["Zr", 0.9954, 0.1928, 0.677], ["O", 0.0049, 0.5592, 0.7925], ["O", 0.351, 0.6705, 0.6417], ["O", 0.1606, 0.3363, 0.9636], ["O", 0.6203, 0.8648, 0.8561], ["Ho", 0.9261, 0.7168, 0.8028], ["O", 0.3285, 0.5464, 0.6973], ["O", 0.3267, 0.1799, 0.9641], ["O", 0.8493, 0.6862, 0.9634], ["O", 0.507, 0.9932, 0.963], ["O", 0.0073, 0.0237, 0.6447], ["O", 0.1083, 0.0538, 0.855], ["O", 0.645, 0.3214, 0.6416], ["Ho", 0.2406, 0.6734, 0.8018], ["O", 0.4943, 0.4898, 0.9639], ["O", 0.0837, 0.0586, 0.7606], ["O", 0.128, 0.7294, 0.7057], ["Ho", 0.0976, 0.9095, 0.6749], ["O", 0.8427, 0.8494, 0.9122], ["Ho", 0.4692, 0.1402, 0.9366], ["Ho", 0.6397, 0.094, 0.8638], ["Ho", 0.4044, 0.0519, 0.8035], ["O", 0.7855, 0.3421, 0.7548], ["O", 0.9031, 0.8461, 0.6965], ["Ho", 0.3135, 0.3723, 0.931], ["O", 0.4607, 0.5937, 0.9085], ["O", 0.8598, 0.9018, 0.8129], ["O", 0.3992, 0.0615, 0.8558], ["O", 0.1314, 0.8242, 0.9086], ["O", 0.4815, 0.3399, 0.7026], ["O", 0.1612, 0.2003, 0.6978], ["O", 0.0028, 0.5024, 0.6412], ["Ho", 0.2931, 0.193, 0.7362], ["Ho", 0.8279, 0.3778, 0.9311], ["O", 0.5279, 0.5173, 0.6429], ["Ho", 0.8616, 0.8877, 0.7397], ["Ho", 0.4682, 0.161, 0.6738], ["O", 0.2338, 0.3596, 0.8753]]}, "structure_after_r2scan": {"lattice_angstrom": [[9.228, 5.328, 0.0], [-9.228, 5.328, 0.0], [0.0, 0.0, 45.162]], "sites_fractional": [["Si", 0.0003, 0.5001, 0.606], ["Si", 0.1716, 0.8308, 0.6071], ["Si", 0.0021, 0.0028, 0.6084], ["Si", 0.1645, 0.3333, 0.607], ["Si", 0.3369, 0.6666, 0.6071], ["Si", 0.3315, 0.1685, 0.6063], ["Si", 0.5065, 0.5029, 0.6072], ["Si", 0.6684, 0.8316, 0.6081], ["Si", 0.5016, 0.9984, 0.6066], ["Si", 0.6618, 0.3303, 0.6063], ["Si", 0.8413, 0.6695, 0.6074], ["Si", 0.8318, 0.1648, 0.6075], ["C", 0.1686, 0.6648, 0.5925], ["C", 0.3359, 0.0015, 0.5935], ["C", 0.1654, 0.1676, 0.593], ["C", 0.3354, 0.4986, 0.5938], ["C", 0.5031, 0.8332, 0.5932], ["C", 0.499, 0.3339, 0.5925], ["C", 0.6719, 0.6688, 0.5936], ["C", 0.8338, 0.9993, 0.5942], ["C", 0.6673, 0.1658, 0.5931], ["C", 0.8321, 0.4986, 0.5933], ["C", 0.0055, 0.8371, 0.5938], ["C", 0.9983, 0.3315, 0.5932], ["Si", 0.1669, 0.6662, 0.5511], ["Si", 0.3338, 0.0002, 0.5513], ["Si", 0.1661, 0.1667, 0.5512], ["Si", 0.3335, 0.4993, 0.5515], ["Si", 0.5007, 0.8333, 0.5513], ["Si", 0.4996, 0.3336, 0.551], ["Si", 0.6677, 0.6673, 0.5515], ["Si", 0.8332, 0.9996, 0.5516], ["Si", 0.6669, 0.1664, 0.5511], ["Si", 0.8329, 0.4998, 0.5513], ["Si", 0.0011, 0.8344, 0.5516], ["Si", 0.9994, 0.3326, 0.5512], ["C", 0.1667, 0.5, 0.5372], ["C", 0.3333, 0.8333, 0.5372], ["C", 0.1667, 1.0, 0.5372], ["C", 0.3333, 0.3333, 0.5372], ["C", 0.5, 0.6667, 0.5372], ["C", 0.5, 0.1667, 0.5372], ["C", 0.6667, 0.5, 0.5372], ["C", 0.8333, 0.8333, 0.5372], ["C", 0.6667, 1.0, 0.5372], ["C", 0.8333, 0.3333, 0.5372], ["C", 0.0, 0.6667, 0.5372], ["C", 0.0, 0.1667, 0.5372], ["Si", 0.1667, 0.5, 0.4953], ["Si", 0.3333, 0.8333, 0.4953], ["Si", 0.1667, 1.0, 0.4953], ["Si", 0.3333, 0.3333, 0.4953], ["Si", 0.5, 0.6667, 0.4953], ["Si", 0.5, 0.1667, 0.4953], ["Si", 0.6667, 0.5, 0.4953], ["Si", 0.8333, 0.8333, 0.4953], ["Si", 0.6667, 1.0, 0.4953], ["Si", 0.8333, 0.3333, 0.4953], ["Si", 0.0, 0.6667, 0.4953], ["Si", 0.0, 0.1667, 0.4953], ["C", 0.1667, 0.6667, 0.4813], ["C", 0.3333, 0.0, 0.4813], ["C", 0.1667, 0.1667, 0.4813], ["C", 0.3333, 0.5, 0.4813], ["C", 0.5, 0.8333, 0.4813], ["C", 0.5, 0.3333, 0.4813], ["C", 0.6667, 0.6667, 0.4813], ["C", 0.8333, 0.0, 0.4813], ["C", 0.6667, 0.1667, 0.4813], ["C", 0.8333, 0.5, 0.4813], ["C", 0.0, 0.8333, 0.4813], ["C", 0.0, 0.3333, 0.4813], ["Si", 0.1667, 0.6667, 0.4395], ["Si", 0.3333, 0.0, 0.4395], ["Si", 0.1667, 0.1667, 0.4395], ["Si", 0.3333, 0.5, 0.4395], ["Si", 0.5, 0.8333, 0.4395], ["Si", 0.5, 0.3333, 0.4395], ["Si", 0.6667, 0.6667, 0.4395], ["Si", 0.8333, 0.0, 0.4395], ["Si", 0.6667, 0.1667, 0.4395], ["Si", 0.8333, 0.5, 0.4395], ["Si", 0.0, 0.8333, 0.4395], ["Si", 0.0, 0.3333, 0.4395], ["C", 1.0, 0.5, 0.4257], ["C", 0.1667, 0.8333, 0.4257], ["C", 0.0, 0.0, 0.4257], ["C", 0.1667, 0.3333, 0.4257], ["C", 0.3333, 0.6667, 0.4257], ["C", 0.3333, 0.1667, 0.4257], ["C", 0.5, 0.5, 0.4257], ["C", 0.6667, 0.8333, 0.4257], ["C", 0.5, 1.0, 0.4257], ["C", 0.6667, 0.3333, 0.4257], ["C", 0.8333, 0.6667, 0.4257], ["C", 0.8333, 0.1667, 0.4257], ["Si", 1.0, 0.5, 0.3838], ["Si", 0.1667, 0.8333, 0.3838], ["Si", 0.0, 0.0, 0.3838], ["Si", 0.1667, 0.3333, 0.3838], ["Si", 0.3333, 0.6667, 0.3838], ["Si", 0.3333, 0.1667, 0.3838], ["Si", 0.5, 0.5, 0.3838], ["Si", 0.6667, 0.8333, 0.3838], ["Si", 0.5, 1.0, 0.3838], ["Si", 0.6667, 0.3333, 0.3838], ["Si", 0.8333, 0.6667, 0.3838], ["Si", 0.8333, 0.1667, 0.3838], ["C", 0.1667, 0.6667, 0.3698], ["C", 0.3333, 0.0, 0.3698], ["C", 0.1667, 0.1667, 0.3698], ["C", 0.3333, 0.5, 0.3698], ["C", 0.5, 0.8333, 0.3698], ["C", 0.5, 0.3333, 0.3698], ["C", 0.6667, 0.6667, 0.3698], ["C", 0.8333, 0.0, 0.3698], ["C", 0.6667, 0.1667, 0.3698], ["C", 0.8333, 0.5, 0.3698], ["C", 0.0, 0.8333, 0.3698], ["C", 0.0, 0.3333, 0.3698], ["H", 0.1667, 0.6667, 0.3461], ["H", 0.3333, 0.0, 0.3461], ["H", 0.1667, 0.1667, 0.3461], ["H", 0.3333, 0.5, 0.3461], ["H", 0.5, 0.8333, 0.3461], ["H", 0.5, 0.3333, 0.3461], ["H", 0.6667, 0.6667, 0.3461], ["H", 0.8333, 0.0, 0.3461], ["H", 0.6667, 0.1667, 0.3461], ["H", 0.8333, 0.5, 0.3461], ["H", 0.0, 0.8333, 0.3461], ["H", 0.0, 0.3333, 0.3461], ["Si", 0.9978, 0.5008, 0.0003], ["Si", 0.166, 0.8317, 0.0009], ["Si", 0.9997, 0.003, 0.9996], ["Si", 0.1634, 0.3336, 0.9992], ["Si", 0.3325, 0.6639, 0.999], ["Si", 0.33, 0.1679, 0.0001], ["Si", 0.4971, 0.4961, 0.0006], ["Si", 0.6641, 0.831, 0.9982], ["Si", 0.4973, 0.9951, 0.9994], ["Si", 0.6603, 0.328, 0.0], ["Si", 0.8337, 0.6671, 0.0003], ["Si", 0.8326, 0.17, 0.9993], ["C", 0.1659, 0.6655, 0.014], ["C", 0.3319, 0.0, 0.0134], ["C", 0.1639, 0.167, 0.0137], ["C", 0.3318, 0.4983, 0.0137], ["C", 0.4992, 0.8304, 0.0132], ["C", 0.4977, 0.3314, 0.0145], ["C", 0.6658, 0.6658, 0.0129], ["C", 0.8312, 0.0003, 0.0123], ["C", 0.6643, 0.1641, 0.0137], ["C", 0.8294, 0.4982, 0.0132], ["C", 0.9992, 0.8346, 0.0137], ["C", 0.9982, 0.3345, 0.0136], ["Si", 0.1668, 0.6663, 0.0557], ["Si", 0.3332, 0.0001, 0.0555], ["Si", 0.1661, 0.1667, 0.0556], ["Si", 0.3329, 0.4996, 0.0555], ["Si", 0.5001, 0.8326, 0.0552], ["Si", 0.4995, 0.3328, 0.0559], ["Si", 0.6664, 0.6666, 0.0554], ["Si", 0.8327, 0.0001, 0.0551], ["Si", 0.6663, 0.166, 0.0555], ["Si", 0.8323, 0.4994, 0.0555], ["Si", 0.9999, 0.8338, 0.0557], ["Si", 0.9998, 0.3335, 0.0555], ["C", 0.1667, 0.5, 0.0696], ["C", 0.3333, 0.8333, 0.0696], ["C", 0.1667, 1.0, 0.0696], ["C", 0.3333, 0.3333, 0.0696], ["C", 0.5, 0.6667, 0.0696], ["C", 0.5, 0.1667, 0.0696], ["C", 0.6667, 0.5, 0.0696], ["C", 0.8333, 0.8333, 0.0696], ["C", 0.6667, 1.0, 0.0696], ["C", 0.8333, 0.3333, 0.0696], ["C", 0.0, 0.6667, 0.0696], ["C", 0.0, 0.1667, 0.0696], ["Si", 0.1667, 0.5, 0.1115], ["Si", 0.3333, 0.8333, 0.1115], ["Si", 0.1667, 1.0, 0.1115], ["Si", 0.3333, 0.3333, 0.1115], ["Si", 0.5, 0.6667, 0.1115], ["Si", 0.5, 0.1667, 0.1115], ["Si", 0.6667, 0.5, 0.1115], ["Si", 0.8333, 0.8333, 0.1115], ["Si", 0.6667, 1.0, 0.1115], ["Si", 0.8333, 0.3333, 0.1115], ["Si", 0.0, 0.6667, 0.1115], ["Si", 0.0, 0.1667, 0.1115], ["C", 0.1667, 0.6667, 0.1255], ["C", 0.3333, 0.0, 0.1255], ["C", 0.1667, 0.1667, 0.1255], ["C", 0.3333, 0.5, 0.1255], ["C", 0.5, 0.8333, 0.1255], ["C", 0.5, 0.3333, 0.1255], ["C", 0.6667, 0.6667, 0.1255], ["C", 0.8333, 0.0, 0.1255], ["C", 0.6667, 0.1667, 0.1255], ["C", 0.8333, 0.5, 0.1255], ["C", 0.0, 0.8333, 0.1255], ["C", 0.0, 0.3333, 0.1255], ["Si", 0.1667, 0.6667, 0.1673], ["Si", 0.3333, 0.0, 0.1673], ["Si", 0.1667, 0.1667, 0.1673], ["Si", 0.3333, 0.5, 0.1673], ["Si", 0.5, 0.8333, 0.1673], ["Si", 0.5, 0.3333, 0.1673], ["Si", 0.6667, 0.6667, 0.1673], ["Si", 0.8333, 0.0, 0.1673], ["Si", 0.6667, 0.1667, 0.1673], ["Si", 0.8333, 0.5, 0.1673], ["Si", 0.0, 0.8333, 0.1673], ["Si", 0.0, 0.3333, 0.1673], ["C", 1.0, 0.5, 0.1811], ["C", 0.1667, 0.8333, 0.1811], ["C", 0.0, 0.0, 0.1811], ["C", 0.1667, 0.3333, 0.1811], ["C", 0.3333, 0.6667, 0.1811], ["C", 0.3333, 0.1667, 0.1811], ["C", 0.5, 0.5, 0.1811], ["C", 0.6667, 0.8333, 0.1811], ["C", 0.5, 1.0, 0.1811], ["C", 0.6667, 0.3333, 0.1811], ["C", 0.8333, 0.6667, 0.1811], ["C", 0.8333, 0.1667, 0.1811], ["Si", 1.0, 0.5, 0.223], ["Si", 0.1667, 0.8333, 0.223], ["Si", 0.0, 0.0, 0.223], ["Si", 0.1667, 0.3333, 0.223], ["Si", 0.3333, 0.6667, 0.223], ["Si", 0.3333, 0.1667, 0.223], ["Si", 0.5, 0.5, 0.223], ["Si", 0.6667, 0.8333, 0.223], ["Si", 0.5, 1.0, 0.223], ["Si", 0.6667, 0.3333, 0.223], ["Si", 0.8333, 0.6667, 0.223], ["Si", 0.8333, 0.1667, 0.223], ["C", 0.1667, 0.6667, 0.237], ["C", 0.3333, 0.0, 0.237], ["C", 0.1667, 0.1667, 0.237], ["C", 0.3333, 0.5, 0.237], ["C", 0.5, 0.8333, 0.237], ["C", 0.5, 0.3333, 0.237], ["C", 0.6667, 0.6667, 0.237], ["C", 0.8333, 0.0, 0.237], ["C", 0.6667, 0.1667, 0.237], ["C", 0.8333, 0.5, 0.237], ["C", 0.0, 0.8333, 0.237], ["C", 0.0, 0.3333, 0.237], ["H", 0.1667, 0.6667, 0.2607], ["H", 0.3333, 0.0, 0.2607], ["H", 0.1667, 0.1667, 0.2607], ["H", 0.3333, 0.5, 0.2607], ["H", 0.5, 0.8333, 0.2607], ["H", 0.5, 0.3333, 0.2607], ["H", 0.6667, 0.6667, 0.2607], ["H", 0.8333, 0.0, 0.2607], ["H", 0.6667, 0.1667, 0.2607], ["H", 0.8333, 0.5, 0.2607], ["H", 0.0, 0.8333, 0.2607], ["H", 0.0, 0.3333, 0.2607], ["Ho", 0.7126, 0.6482, 0.6768], ["O", 0.2221, 0.6188, 0.7523], ["Ho", 0.1691, 0.8264, 0.8605], ["O", 0.1547, 0.8213, 0.9642], ["O", 0.7078, 0.4702, 0.8084], ["Ho", 0.0076, 0.3106, 0.8672], ["Ho", 0.6203, 0.8664, 0.8041], ["O", 0.3254, 0.657, 0.9632], ["O", 0.4188, 0.8474, 0.7839], ["O", 0.1714, 0.8289, 0.8104], ["Ho", 0.3426, 0.3689, 0.6715], ["Ho", 0.4098, 0.5932, 0.8625], ["O", 0.3156, 0.1995, 0.8125], ["O", 0.8355, 0.1809, 0.9625], ["Ho", 0.167, 0.6401, 0.9341], ["Ho", 0.1788, 0.585, 0.6736], ["O", 0.5019, 0.4202, 0.8538], ["O", 0.9853, 0.246, 0.8174], ["O", 0.2812, 0.0038, 0.7039], ["O", 0.1529, 0.3304, 0.6442], ["O", 0.3514, 0.2025, 0.9046], ["Ho", 0.8245, 0.315, 0.8037], ["Ho", 0.773, 0.0131, 0.9315], ["Ho", 0.4163, 0.5955, 0.7385], ["O", 0.8099, 0.034, 0.7014], ["O", 0.5104, 0.9983, 0.6437], ["Ho", 0.0601, 0.092, 0.8055], ["O", 0.0001, 0.0011, 0.9622], ["O", 0.8611, 0.0909, 0.8824], ["O", 0.9919, 0.5072, 0.9637], ["Ho", 0.7325, 0.478, 0.8623], ["O", 0.4952, 0.8678, 0.7109], ["Ho", 0.86, 0.8922, 0.863], ["Ho", 0.6538, 0.6301, 0.9319], ["O", 0.6355, 0.6498, 0.7258], ["O", 0.9996, 0.3592, 0.6951], ["O", 0.6492, 0.3139, 0.9635], ["O", 0.7235, 0.9494, 0.762], ["O", 0.6694, 0.8311, 0.6457], ["Zr", 0.6325, 0.9584, 0.6741], ["O", 0.4236, 0.4017, 0.7576], ["O", 0.4366, 0.0854, 0.7553], ["O", 0.7955, 0.3138, 0.8541], ["Ho", 0.3106, 0.8519, 0.7336], ["O", 0.3258, 0.1764, 0.6427], ["O", 0.6701, 0.8265, 0.9613], ["O", 0.1837, 0.8241, 0.6429], ["Zr", 0.0058, 0.8441, 0.9387], ["O", 0.7922, 0.5053, 0.7016], ["Ho", 0.6491, 0.4534, 0.738], ["O", 0.63, 0.0827, 0.8137], ["O", 0.8607, 0.6787, 0.6433], ["O", 0.2504, 0.6671, 0.8529], ["Zr", 0.3107, 0.2086, 0.8622], ["Ho", 0.4838, 0.4282, 0.8051], ["O", 0.0288, 0.4467, 0.9055], ["Ho", 0.6622, 0.0916, 0.7396], ["O", 0.8251, 0.1584, 0.6451], ["Ho", 0.9843, 0.538, 0.7396], ["O", 0.726, 0.4835, 0.9096], ["O", 0.6501, 0.1535, 0.6938], ["O", 0.9101, 0.6997, 0.8534], ["O", 0.6585, 0.1348, 0.9113], ["O", 0.8738, 0.6631, 0.756], ["O", 0.4429, 0.6117, 0.8101], ["Ho", 0.8179, 0.3627, 0.6721], ["Zr", 0.991, 0.1738, 0.6769], ["O", 0.999, 0.5351, 0.793], ["O", 0.3462, 0.6679, 0.6427], ["O", 0.1607, 0.3331, 0.9633], ["O", 0.6213, 0.8481, 0.8553], ["Ho", 0.9214, 0.6916, 0.803], ["O", 0.324, 0.524, 0.6982], ["O", 0.332, 0.1796, 0.9638], ["O", 0.8455, 0.6801, 0.9629], ["O", 0.4925, 0.989, 0.9635], ["O", 0.0067, 0.0171, 0.6451], ["O", 0.1017, 0.0294, 0.854], ["O", 0.6428, 0.3143, 0.6424], ["Ho", 0.2347, 0.6525, 0.802], ["O", 0.4974, 0.488, 0.9641], ["O", 0.078, 0.0342, 0.7606], ["O", 0.1213, 0.7057, 0.7058], ["Ho", 0.0864, 0.8921, 0.6748], ["O", 0.8407, 0.8369, 0.9115], ["Ho", 0.4765, 0.139, 0.9364], ["Ho", 0.6372, 0.0724, 0.8639], ["Ho", 0.3978, 0.0275, 0.8035], ["O", 0.7774, 0.3201, 0.7546], ["O", 0.893, 0.8292, 0.6974], ["Ho", 0.3195, 0.3574, 0.9337], ["O", 0.4557, 0.5678, 0.9075], ["O", 0.8559, 0.8777, 0.8121], ["O", 0.394, 0.0387, 0.8556], ["O", 0.1212, 0.8008, 0.9079], ["O", 0.4745, 0.3171, 0.7027], ["O", 0.1573, 0.1809, 0.6978], ["O", 0.9977, 0.496, 0.6422], ["Ho", 0.287, 0.1686, 0.7356], ["Ho", 0.8263, 0.3628, 0.9314], ["O", 0.5236, 0.5106, 0.6437], ["Ho", 0.8533, 0.8616, 0.7409], ["Ho", 0.4592, 0.1401, 0.673], ["O", 0.2296, 0.3473, 0.8684]]}, "definitions": "The barrier for holes is the channel's valence edge less the insulator's, and that for electrons is the insulator's conduction edge less the channel's. By our own rule, the glass's valence edge passes over one filled level for every 20 anions, which in oxides usually puts it 0.2 to 0.7 eV under the highest, and with nitrogen can put it further. Its conduction edge passes over up to as many empty levels that are spread over fewer than ten atoms.", "run_times": ["r²SCAN and HSE06 on the channel's crystal in our DFT code (8 atoms): 8 s on 16 vCPUs (Intel Xeon).", "melt, quench and vibrations of the glass with PET-MAD, 6 runs (97 atoms): 1,484 to 1,736 s each on 4 vCPUs (AMD EPYC).", "r²SCAN relaxation of the glass in our DFT code, 6 runs (97 atoms): 338 to 643 s each on 16 vCPUs (AMD EPYC, Intel Xeon).", "levels of the glass in our DFT code, once with HSE06 and twice with dielectric-dependent PBE0, 6 runs (97 atoms): 226 to 425 s each on 16 vCPUs (AMD EPYC, Intel Xeon).", "melt and quench of the insulator on the channel with PET-MAD, 10 runs (272 atoms): 671 to 1,407 s each on 16 vCPUs (AMD EPYC, Intel Xeon).", "r²SCAN relaxation of the stack in our DFT code, 10 runs (368 atoms): 283 to 632 s each on 16 vCPUs (AMD EPYC, Intel Xeon)."]}